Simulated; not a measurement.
{"material": "amorphous Zr₀.₇Si₀.₃O₂ on 4H-SiC", "family": "amorphous insulators on GaN and silicon carbide", "design": {"channel": "4H-SiC", "host": "Zr", "guest": "Si", "share": 0.3, "nitrogen": 0}, "what": "one periodic stack of amorphous Zr₀.₇Si₀.₃O₂ and 4H-SiC(0001), with two interfaces", "formula": "Zr23C120H24O78Si130", "method": "Quenched from the melt with the learned potential PET-MAD, and partly relaxed in r²SCAN with the channel's inner planes held. The barriers use this stack's line-up, HSE06 edges for the channel, and dielectric-dependent PBE0 edges for the vibrating glass. The channel is two mirrored halves, whose backs are capped with hydrogen and face each other across a gap.", "check_against_measurements": {"summary": "Barriers for holes were compared with 18 photoemission values from three groups, mostly of simple oxides on GaN. A change of insulator within one group's values was 0.63 eV off, against 1.03 eV for predicting no change, but among the metal oxides alone it was hardly better than predicting no change. Barriers for electrons failed the same check (1.6 eV off, no better than no change), and oxynitrides, the interface's own dipole and the other properties are unchecked.", "properties": {"barrier for holes": {"bar": "missed, with an error in a change of 0.63 eV, where 0.5 was allowed and predicting no change gives 1.03", "least_change_taken_as_resolved": "0.65 eV"}}, "failed": {"barrier for electrons": "an error in a change of 1.63 eV, against a bar of 0.50 and 1.60 for predicting no change"}}, "known_limit": "Against 12 measured cases on GaN and SiC, ten of this method's conduction edges were within about 0.8 eV, as often high as low. MgO's was about 3 eV too low, and that of an oxide of Al and Ti 1.5 eV too high. So a change in the barrier for electrons between insulators was no better than predicting none.", "caveats": ["By our own rule, a cell is partly crystallised if its cations' strongest Bragg peak is over half a perfect crystal's. Glassy ones have 0.15 to 0.4 of it, and some lie between.", "The hybrid's gaps of these glasses can miss those of real films by about 2 eV either way. Silica's is 9.9 eV against a measured 8.9 (Afanas'ev and Stesmans, 2000), and MgO's barriers on GaN are 2.3 eV for holes and 0.1 for electrons, against a measured 1.2 and 2.8 (Supardan and colleagues, 2019)."], "quench_ps": 14.1, "partly_crystallised": false, "strongest_bragg_peak_of_the_cations": 0.36, "barriers_ev": {"electrons": 0.597, "holes": 2.489}, "r2scan_gap_at_one_k_point_ev": 2.866, "largest_force_left_ev_angstrom": 0.077, "structure_from_learned_potential": {"lattice_angstrom": [[9.228, 5.328, 0.0], [-9.228, 5.328, 0.0], [0.0, 0.0, 44.583]], "sites_fractional": [["Si", 0.0008, 0.4998, 0.615], ["Si", 0.1639, 0.8314, 0.6145], ["Si", 0.9999, 0.004, 0.6137], ["Si", 0.164, 0.3355, 0.6121], ["Si", 0.3314, 0.6686, 0.6163], ["Si", 0.3256, 0.1672, 0.6133], ["Si", 0.4973, 0.4944, 0.6167], ["Si", 0.6651, 0.8353, 0.616], ["Si", 0.4997, 0.0024, 0.6152], ["Si", 0.6622, 0.3329, 0.6153], ["Si", 0.8342, 0.6691, 0.6161], ["Si", 0.834, 0.1705, 0.6124], ["C", 0.1653, 0.6659, 0.6003], ["C", 0.3316, 0.0007, 0.6014], ["C", 0.1631, 0.1682, 0.5985], ["C", 0.3356, 0.503, 0.6017], ["C", 0.4986, 0.8344, 0.6015], ["C", 0.4968, 0.3316, 0.6004], ["C", 0.6645, 0.6661, 0.6028], ["C", 0.8315, 0.0004, 0.6006], ["C", 0.6651, 0.1687, 0.6005], ["C", 0.8322, 0.5005, 0.6021], ["C", 0.9985, 0.835, 0.6009], ["C", 0.9981, 0.3357, 0.5989], ["Si", 0.1665, 0.6663, 0.5583], ["Si", 0.3332, 0.9999, 0.5585], ["Si", 0.166, 0.1667, 0.5572], ["Si", 0.3346, 0.5012, 0.5587], ["Si", 0.4995, 0.8333, 0.5588], ["Si", 0.4995, 0.3332, 0.5582], ["Si", 0.666, 0.6664, 0.5592], ["Si", 0.8329, 0.9997, 0.5581], ["Si", 0.6661, 0.1672, 0.5581], ["Si", 0.8332, 0.5002, 0.5589], ["Si", 0.9995, 0.8333, 0.5584], ["Si", 0.9996, 0.3341, 0.5574], ["C", 0.1667, 0.5, 0.5442], ["C", 0.3333, 0.8333, 0.5442], ["C", 0.1667, 1.0, 0.5442], ["C", 0.3333, 0.3333, 0.5442], ["C", 0.5, 0.6667, 0.5442], ["C", 0.5, 0.1667, 0.5442], ["C", 0.6667, 0.5, 0.5442], ["C", 0.8333, 0.8333, 0.5442], ["C", 0.6667, 1.0, 0.5442], ["C", 0.8333, 0.3333, 0.5442], ["C", 0.0, 0.6667, 0.5442], ["C", 0.0, 0.1667, 0.5442], ["Si", 0.1667, 0.5, 0.5017], ["Si", 0.3333, 0.8333, 0.5017], ["Si", 0.1667, 1.0, 0.5017], ["Si", 0.3333, 0.3333, 0.5017], ["Si", 0.5, 0.6667, 0.5017], ["Si", 0.5, 0.1667, 0.5017], ["Si", 0.6667, 0.5, 0.5017], ["Si", 0.8333, 0.8333, 0.5017], ["Si", 0.6667, 1.0, 0.5017], ["Si", 0.8333, 0.3333, 0.5017], ["Si", 0.0, 0.6667, 0.5017], ["Si", 0.0, 0.1667, 0.5017], ["C", 0.1667, 0.6667, 0.4876], ["C", 0.3333, 0.0, 0.4876], ["C", 0.1667, 0.1667, 0.4876], ["C", 0.3333, 0.5, 0.4876], ["C", 0.5, 0.8333, 0.4876], ["C", 0.5, 0.3333, 0.4876], ["C", 0.6667, 0.6667, 0.4876], ["C", 0.8333, 0.0, 0.4876], ["C", 0.6667, 0.1667, 0.4876], ["C", 0.8333, 0.5, 0.4876], ["C", 0.0, 0.8333, 0.4876], ["C", 0.0, 0.3333, 0.4876], ["Si", 0.1667, 0.6667, 0.4452], ["Si", 0.3333, 0.0, 0.4452], ["Si", 0.1667, 0.1667, 0.4452], ["Si", 0.3333, 0.5, 0.4452], ["Si", 0.5, 0.8333, 0.4452], ["Si", 0.5, 0.3333, 0.4452], ["Si", 0.6667, 0.6667, 0.4452], ["Si", 0.8333, 0.0, 0.4452], ["Si", 0.6667, 0.1667, 0.4452], ["Si", 0.8333, 0.5, 0.4452], ["Si", 0.0, 0.8333, 0.4452], ["Si", 0.0, 0.3333, 0.4452], ["C", 1.0, 0.5, 0.4313], ["C", 0.1667, 0.8333, 0.4313], ["C", 0.0, 0.0, 0.4313], ["C", 0.1667, 0.3333, 0.4313], ["C", 0.3333, 0.6667, 0.4313], ["C", 0.3333, 0.1667, 0.4313], ["C", 0.5, 0.5, 0.4313], ["C", 0.6667, 0.8333, 0.4313], ["C", 0.5, 1.0, 0.4313], ["C", 0.6667, 0.3333, 0.4313], ["C", 0.8333, 0.6667, 0.4313], ["C", 0.8333, 0.1667, 0.4313], ["Si", 1.0, 0.5, 0.3888], ["Si", 0.1667, 0.8333, 0.3888], ["Si", 0.0, 0.0, 0.3888], ["Si", 0.1667, 0.3333, 0.3888], ["Si", 0.3333, 0.6667, 0.3888], ["Si", 0.3333, 0.1667, 0.3888], ["Si", 0.5, 0.5, 0.3888], ["Si", 0.6667, 0.8333, 0.3888], ["Si", 0.5, 1.0, 0.3888], ["Si", 0.6667, 0.3333, 0.3888], ["Si", 0.8333, 0.6667, 0.3888], ["Si", 0.8333, 0.1667, 0.3888], ["C", 0.1667, 0.6667, 0.3746], ["C", 0.3333, 0.0, 0.3746], ["C", 0.1667, 0.1667, 0.3746], ["C", 0.3333, 0.5, 0.3746], ["C", 0.5, 0.8333, 0.3746], ["C", 0.5, 0.3333, 0.3746], ["C", 0.6667, 0.6667, 0.3746], ["C", 0.8333, 0.0, 0.3746], ["C", 0.6667, 0.1667, 0.3746], ["C", 0.8333, 0.5, 0.3746], ["C", 0.0, 0.8333, 0.3746], ["C", 0.0, 0.3333, 0.3746], ["H", 0.1667, 0.6667, 0.3506], ["H", 0.3333, 0.0, 0.3506], ["H", 0.1667, 0.1667, 0.3506], ["H", 0.3333, 0.5, 0.3506], ["H", 0.5, 0.8333, 0.3506], ["H", 0.5, 0.3333, 0.3506], ["H", 0.6667, 0.6667, 0.3506], ["H", 0.8333, 0.0, 0.3506], ["H", 0.6667, 0.1667, 0.3506], ["H", 0.8333, 0.5, 0.3506], ["H", 0.0, 0.8333, 0.3506], ["H", 0.0, 0.3333, 0.3506], ["Si", 0.9972, 0.4951, 0.9989], ["Si", 0.1685, 0.8379, 0.9992], ["Si", 0.9956, 0.9973, 0.0015], ["Si", 0.167, 0.3322, 0.9997], ["Si", 0.338, 0.6691, 0.9984], ["Si", 0.3326, 0.17, 0.0009], ["Si", 0.5012, 0.5004, 0.9995], ["Si", 0.6638, 0.8349, 0.0007], ["Si", 0.4973, 0.0021, 0.9995], ["Si", 0.6656, 0.3351, 0.0004], ["Si", 0.8336, 0.6681, 0.9994], ["Si", 0.8353, 0.1635, 0.999], ["C", 0.1669, 0.6665, 0.0114], ["C", 0.3328, 0.0027, 0.0145], ["C", 0.1642, 0.1655, 0.0144], ["C", 0.3342, 0.5004, 0.0133], ["C", 0.4984, 0.8358, 0.0143], ["C", 0.5001, 0.335, 0.0145], ["C", 0.6663, 0.6675, 0.0136], ["C", 0.8309, 0.9985, 0.0149], ["C", 0.6683, 0.1678, 0.0128], ["C", 0.8337, 0.5011, 0.0136], ["C", 0.9999, 0.8323, 0.0142], ["C", 0.9999, 0.3316, 0.0137], ["Si", 0.1668, 0.6666, 0.0554], ["Si", 0.3331, 0.0003, 0.0565], ["Si", 0.1662, 0.1665, 0.0566], ["Si", 0.3336, 0.5002, 0.056], ["Si", 0.4994, 0.8338, 0.0564], ["Si", 0.5001, 0.3338, 0.0566], ["Si", 0.6666, 0.6667, 0.0562], ["Si", 0.8327, 0.9999, 0.0568], ["Si", 0.6672, 0.1668, 0.0559], ["Si", 0.8336, 0.5004, 0.0562], ["Si", 1.0, 0.8329, 0.0565], ["Si", 0.9999, 0.3329, 0.0561], ["C", 0.1667, 0.5, 0.0705], ["C", 0.3333, 0.8333, 0.0705], ["C", 0.1667, 1.0, 0.0705], ["C", 0.3333, 0.3333, 0.0705], ["C", 0.5, 0.6667, 0.0705], ["C", 0.5, 0.1667, 0.0705], ["C", 0.6667, 0.5, 0.0705], ["C", 0.8333, 0.8333, 0.0705], ["C", 0.6667, 1.0, 0.0705], ["C", 0.8333, 0.3333, 0.0705], ["C", 0.0, 0.6667, 0.0705], ["C", 0.0, 0.1667, 0.0705], ["Si", 0.1667, 0.5, 0.113], ["Si", 0.3333, 0.8333, 0.113], ["Si", 0.1667, 1.0, 0.113], ["Si", 0.3333, 0.3333, 0.113], ["Si", 0.5, 0.6667, 0.113], ["Si", 0.5, 0.1667, 0.113], ["Si", 0.6667, 0.5, 0.113], ["Si", 0.8333, 0.8333, 0.113], ["Si", 0.6667, 1.0, 0.113], ["Si", 0.8333, 0.3333, 0.113], ["Si", 0.0, 0.6667, 0.113], ["Si", 0.0, 0.1667, 0.113], ["C", 0.1667, 0.6667, 0.1271], ["C", 0.3333, 0.0, 0.1271], ["C", 0.1667, 0.1667, 0.1271], ["C", 0.3333, 0.5, 0.1271], ["C", 0.5, 0.8333, 0.1271], ["C", 0.5, 0.3333, 0.1271], ["C", 0.6667, 0.6667, 0.1271], ["C", 0.8333, 0.0, 0.1271], ["C", 0.6667, 0.1667, 0.1271], ["C", 0.8333, 0.5, 0.1271], ["C", 0.0, 0.8333, 0.1271], ["C", 0.0, 0.3333, 0.1271], ["Si", 0.1667, 0.6667, 0.1694], ["Si", 0.3333, 0.0, 0.1694], ["Si", 0.1667, 0.1667, 0.1694], ["Si", 0.3333, 0.5, 0.1694], ["Si", 0.5, 0.8333, 0.1694], ["Si", 0.5, 0.3333, 0.1694], ["Si", 0.6667, 0.6667, 0.1694], ["Si", 0.8333, 0.0, 0.1694], ["Si", 0.6667, 0.1667, 0.1694], ["Si", 0.8333, 0.5, 0.1694], ["Si", 0.0, 0.8333, 0.1694], ["Si", 0.0, 0.3333, 0.1694], ["C", 1.0, 0.5, 0.1834], ["C", 0.1667, 0.8333, 0.1834], ["C", 0.0, 0.0, 0.1834], ["C", 0.1667, 0.3333, 0.1834], ["C", 0.3333, 0.6667, 0.1834], ["C", 0.3333, 0.1667, 0.1834], ["C", 0.5, 0.5, 0.1834], ["C", 0.6667, 0.8333, 0.1834], ["C", 0.5, 1.0, 0.1834], ["C", 0.6667, 0.3333, 0.1834], ["C", 0.8333, 0.6667, 0.1834], ["C", 0.8333, 0.1667, 0.1834], ["Si", 1.0, 0.5, 0.2259], ["Si", 0.1667, 0.8333, 0.2259], ["Si", 0.0, 0.0, 0.2259], ["Si", 0.1667, 0.3333, 0.2259], ["Si", 0.3333, 0.6667, 0.2259], ["Si", 0.3333, 0.1667, 0.2259], ["Si", 0.5, 0.5, 0.2259], ["Si", 0.6667, 0.8333, 0.2259], ["Si", 0.5, 1.0, 0.2259], ["Si", 0.6667, 0.3333, 0.2259], ["Si", 0.8333, 0.6667, 0.2259], ["Si", 0.8333, 0.1667, 0.2259], ["C", 0.1667, 0.6667, 0.2401], ["C", 0.3333, 0.0, 0.2401], ["C", 0.1667, 0.1667, 0.2401], ["C", 0.3333, 0.5, 0.2401], ["C", 0.5, 0.8333, 0.2401], ["C", 0.5, 0.3333, 0.2401], ["C", 0.6667, 0.6667, 0.2401], ["C", 0.8333, 0.0, 0.2401], ["C", 0.6667, 0.1667, 0.2401], ["C", 0.8333, 0.5, 0.2401], ["C", 0.0, 0.8333, 0.2401], ["C", 0.0, 0.3333, 0.2401], ["H", 0.1667, 0.6667, 0.2641], ["H", 0.3333, 0.0, 0.2641], ["H", 0.1667, 0.1667, 0.2641], ["H", 0.3333, 0.5, 0.2641], ["H", 0.5, 0.8333, 0.2641], ["H", 0.5, 0.3333, 0.2641], ["H", 0.6667, 0.6667, 0.2641], ["H", 0.8333, 0.0, 0.2641], ["H", 0.6667, 0.1667, 0.2641], ["H", 0.8333, 0.5, 0.2641], ["H", 0.0, 0.8333, 0.2641], ["H", 0.0, 0.3333, 0.2641], ["O", 0.3284, 0.1033, 0.9134], ["O", 0.5073, 0.4998, 0.9621], ["O", 0.6129, 0.2316, 0.9109], ["Si", 0.4143, 0.4353, 0.8109], ["Zr", 0.0042, 0.5386, 0.7484], ["Zr", 0.3925, 0.0546, 0.7166], ["O", 0.2597, 0.4147, 0.8236], ["O", 0.0009, 0.0221, 0.742], ["Si", 0.1639, 0.6238, 0.8967], ["Si", 0.2183, 0.0143, 0.8216], ["Zr", 0.0158, 0.3259, 0.68], ["O", 0.1826, 0.0158, 0.6955], ["O", 0.4925, 0.0126, 0.8692], ["O", 0.1766, 0.8495, 0.8335], ["O", 0.6466, 0.3322, 0.6522], ["O", 0.4539, 0.5625, 0.7854], ["O", 0.9761, 0.8075, 0.9145], ["O", 0.3204, 0.6752, 0.6529], ["O", 0.0247, 0.0945, 0.9136], ["Zr", 0.0673, 0.3552, 0.8021], ["Zr", 0.3453, 0.4924, 0.8702], ["O", 0.8356, 0.6684, 0.9626], ["O", 0.9736, 0.6521, 0.7031], ["Si", 0.8038, 0.4091, 0.8211], ["Si", 0.8167, 0.69, 0.9266], ["Si", 0.1572, 0.1133, 0.6712], ["O", 0.8374, 0.18, 0.6495], ["O", 0.3646, 0.6771, 0.9622], ["O", 0.8087, 0.3135, 0.8488], ["O", 0.843, 0.1477, 0.9624], ["O", 0.8789, 0.2669, 0.9103], ["O", 0.6575, 0.2948, 0.8032], ["Zr", 0.4398, 0.9921, 0.92], ["Zr", 0.1288, 0.9828, 0.935], ["Zr", 0.923, 0.7685, 0.8186], ["O", 0.1502, 0.3323, 0.6479], ["O", 0.947, 0.4594, 0.7992], ["O", 0.0802, 0.97, 0.7987], ["Zr", 0.1733, 0.6861, 0.6803], ["O", 0.1681, 0.3274, 0.9631], ["Si", 0.4972, 0.2097, 0.789], ["O", 0.6581, 0.8374, 0.9641], ["O", 0.997, 0.5584, 0.9034], ["O", 0.1578, 0.8182, 0.6508], ["O", 0.8422, 0.1708, 0.7052], ["O", 0.9652, 0.1561, 0.8235], ["O", 0.2147, 0.1186, 0.8468], ["O", 0.9833, 0.9873, 0.9648], ["O", 0.5305, 0.1603, 0.7565], ["O", 0.4653, 0.8104, 0.8191], ["O", 0.2072, 0.6067, 0.8612], ["Zr", 0.5807, 0.7993, 0.7862], ["O", 0.0019, 0.7149, 0.7636], ["O", 0.2237, 0.5303, 0.915], ["O", 0.2633, 0.0616, 0.7486], ["O", 0.4522, 0.729, 0.7491], ["O", 0.4976, 0.4673, 0.6534], ["O", 0.4637, 0.6899, 0.8879], ["O", 0.4816, 0.0048, 0.9632], ["Zr", 0.8272, 0.4102, 0.9295], ["O", 0.1748, 0.8635, 0.9628], ["O", 0.9761, 0.4684, 0.9624], ["O", 0.1885, 0.5271, 0.7692], ["O", 0.8596, 0.8015, 0.707], ["Zr", 0.0498, 0.862, 0.7297], ["Zr", 0.7115, 0.1473, 0.8782], ["O", 0.6717, 0.8556, 0.6527], ["O", 0.4195, 0.4368, 0.9087], ["O", 0.7838, 0.8189, 0.7953], ["Zr", 0.6771, 0.0175, 0.6762], ["Zr", 0.081, 0.3141, 0.9234], ["O", 0.013, 0.0217, 0.6506], ["O", 0.2461, 0.8315, 0.7151], ["O", 0.6814, 0.5148, 0.6968], ["O", 0.7159, 0.76, 0.9184], ["Zr", 0.4872, 0.6492, 0.9315], ["O", 0.1303, 0.218, 0.695], ["O", 0.7083, 0.9947, 0.7698], ["O", 0.8417, 0.674, 0.6526], ["O", 0.8124, 0.0367, 0.8772], ["O", 0.3322, 0.4345, 0.7342], ["O", 0.0997, 0.4968, 0.7088], ["O", 0.931, 0.8762, 0.8528], ["O", 0.5684, 0.0239, 0.7132], ["Zr", 0.735, 0.1761, 0.7439], ["O", 0.3323, 0.1847, 0.9642], ["O", 0.1458, 0.2409, 0.7776], ["O", 0.9208, 0.238, 0.7683], ["O", 0.6208, 0.9797, 0.9159], ["Si", 0.5626, 0.3875, 0.6755], ["O", 0.4293, 0.3173, 0.7901], ["Zr", 0.2106, 0.2144, 0.7382], ["Zr", 0.4876, 0.3178, 0.9321], ["Si", 0.3469, 0.5589, 0.7559], ["O", 0.5013, 0.4897, 0.8416], ["O", 0.2996, 0.1705, 0.6495], ["Zr", 0.7978, 0.9854, 0.931], ["O", 0.8107, 0.559, 0.8289], ["O", 0.0119, 0.494, 0.6522], ["O", 0.5177, 0.0147, 0.652], ["O", 0.2702, 0.801, 0.9002], ["O", 0.6589, 0.3432, 0.9635], ["O", 0.7269, 0.522, 0.9149], ["O", 0.1434, 0.3107, 0.8792], ["Si", 0.8318, 0.6595, 0.6889], ["Zr", 0.9282, 0.0451, 0.7815], ["O", 0.3807, 0.0689, 0.808], ["Zr", 0.3446, 0.8269, 0.8506], ["Zr", 0.019, 0.0913, 0.8633], ["O", 0.4603, 0.2557, 0.6983], ["O", 0.8121, 0.3884, 0.7397]]}, "structure_after_r2scan": {"lattice_angstrom": [[9.228, 5.328, 0.0], [-9.228, 5.328, 0.0], [0.0, 0.0, 44.583]], "sites_fractional": [["Si", 0.0015, 0.4988, 0.6149], ["Si", 0.1653, 0.831, 0.6145], ["Si", 0.0011, 0.0026, 0.6136], ["Si", 0.1653, 0.3342, 0.6121], ["Si", 0.3329, 0.6674, 0.6158], ["Si", 0.3272, 0.1665, 0.613], ["Si", 0.4987, 0.4939, 0.6167], ["Si", 0.6664, 0.8341, 0.6158], ["Si", 0.5012, 0.0015, 0.6154], ["Si", 0.6626, 0.3319, 0.6152], ["Si", 0.8351, 0.6681, 0.616], ["Si", 0.835, 0.1697, 0.6123], ["C", 0.1662, 0.6654, 0.6004], ["C", 0.3331, 0.0002, 0.6016], ["C", 0.1642, 0.1671, 0.5985], ["C", 0.3364, 0.5018, 0.6016], ["C", 0.4997, 0.8337, 0.6014], ["C", 0.4977, 0.3311, 0.6003], ["C", 0.6655, 0.6651, 0.6028], ["C", 0.8328, 0.9998, 0.6006], ["C", 0.6662, 0.168, 0.6006], ["C", 0.8328, 0.4995, 0.6022], ["C", 0.9995, 0.8339, 0.6009], ["C", 0.9993, 0.3348, 0.599], ["Si", 0.1665, 0.6661, 0.5583], ["Si", 0.3335, 0.9998, 0.5586], ["Si", 0.166, 0.1665, 0.5573], ["Si", 0.3347, 0.5008, 0.5587], ["Si", 0.4997, 0.8332, 0.5588], ["Si", 0.4996, 0.3331, 0.5582], ["Si", 0.6661, 0.6662, 0.5592], ["Si", 0.8332, 0.9996, 0.5582], ["Si", 0.6662, 0.167, 0.5582], ["Si", 0.8334, 0.4999, 0.5589], ["Si", 0.9997, 0.8331, 0.5584], ["Si", 0.9997, 0.3339, 0.5574], ["C", 0.1667, 0.5, 0.5442], ["C", 0.3333, 0.8333, 0.5442], ["C", 0.1667, 1.0, 0.5442], ["C", 0.3333, 0.3333, 0.5442], ["C", 0.5, 0.6667, 0.5442], ["C", 0.5, 0.1667, 0.5442], ["C", 0.6667, 0.5, 0.5442], ["C", 0.8333, 0.8333, 0.5442], ["C", 0.6667, 1.0, 0.5442], ["C", 0.8333, 0.3333, 0.5442], ["C", 0.0, 0.6667, 0.5442], ["C", 0.0, 0.1667, 0.5442], ["Si", 0.1667, 0.5, 0.5017], ["Si", 0.3333, 0.8333, 0.5017], ["Si", 0.1667, 1.0, 0.5017], ["Si", 0.3333, 0.3333, 0.5017], ["Si", 0.5, 0.6667, 0.5017], ["Si", 0.5, 0.1667, 0.5017], ["Si", 0.6667, 0.5, 0.5017], ["Si", 0.8333, 0.8333, 0.5017], ["Si", 0.6667, 1.0, 0.5017], ["Si", 0.8333, 0.3333, 0.5017], ["Si", 0.0, 0.6667, 0.5017], ["Si", 0.0, 0.1667, 0.5017], ["C", 0.1667, 0.6667, 0.4876], ["C", 0.3333, 0.0, 0.4876], ["C", 0.1667, 0.1667, 0.4876], ["C", 0.3333, 0.5, 0.4876], ["C", 0.5, 0.8333, 0.4876], ["C", 0.5, 0.3333, 0.4876], ["C", 0.6667, 0.6667, 0.4876], ["C", 0.8333, 0.0, 0.4876], ["C", 0.6667, 0.1667, 0.4876], ["C", 0.8333, 0.5, 0.4876], ["C", 0.0, 0.8333, 0.4876], ["C", 0.0, 0.3333, 0.4876], ["Si", 0.1667, 0.6667, 0.4452], ["Si", 0.3333, 0.0, 0.4452], ["Si", 0.1667, 0.1667, 0.4452], ["Si", 0.3333, 0.5, 0.4452], ["Si", 0.5, 0.8333, 0.4452], ["Si", 0.5, 0.3333, 0.4452], ["Si", 0.6667, 0.6667, 0.4452], ["Si", 0.8333, 0.0, 0.4452], ["Si", 0.6667, 0.1667, 0.4452], ["Si", 0.8333, 0.5, 0.4452], ["Si", 0.0, 0.8333, 0.4452], ["Si", 0.0, 0.3333, 0.4452], ["C", 1.0, 0.5, 0.4313], ["C", 0.1667, 0.8333, 0.4313], ["C", 0.0, 0.0, 0.4313], ["C", 0.1667, 0.3333, 0.4313], ["C", 0.3333, 0.6667, 0.4313], ["C", 0.3333, 0.1667, 0.4313], ["C", 0.5, 0.5, 0.4313], ["C", 0.6667, 0.8333, 0.4313], ["C", 0.5, 1.0, 0.4313], ["C", 0.6667, 0.3333, 0.4313], ["C", 0.8333, 0.6667, 0.4313], ["C", 0.8333, 0.1667, 0.4313], ["Si", 1.0, 0.5, 0.3888], ["Si", 0.1667, 0.8333, 0.3888], ["Si", 0.0, 0.0, 0.3888], ["Si", 0.1667, 0.3333, 0.3888], ["Si", 0.3333, 0.6667, 0.3888], ["Si", 0.3333, 0.1667, 0.3888], ["Si", 0.5, 0.5, 0.3888], ["Si", 0.6667, 0.8333, 0.3888], ["Si", 0.5, 1.0, 0.3888], ["Si", 0.6667, 0.3333, 0.3888], ["Si", 0.8333, 0.6667, 0.3888], ["Si", 0.8333, 0.1667, 0.3888], ["C", 0.1667, 0.6667, 0.3746], ["C", 0.3333, 0.0, 0.3746], ["C", 0.1667, 0.1667, 0.3746], ["C", 0.3333, 0.5, 0.3746], ["C", 0.5, 0.8333, 0.3746], ["C", 0.5, 0.3333, 0.3746], ["C", 0.6667, 0.6667, 0.3746], ["C", 0.8333, 0.0, 0.3746], ["C", 0.6667, 0.1667, 0.3746], ["C", 0.8333, 0.5, 0.3746], ["C", 0.0, 0.8333, 0.3746], ["C", 0.0, 0.3333, 0.3746], ["H", 0.1667, 0.6667, 0.3506], ["H", 0.3333, 0.0, 0.3506], ["H", 0.1667, 0.1667, 0.3506], ["H", 0.3333, 0.5, 0.3506], ["H", 0.5, 0.8333, 0.3506], ["H", 0.5, 0.3333, 0.3506], ["H", 0.6667, 0.6667, 0.3506], ["H", 0.8333, 0.0, 0.3506], ["H", 0.6667, 0.1667, 0.3506], ["H", 0.8333, 0.5, 0.3506], ["H", 0.0, 0.8333, 0.3506], ["H", 0.0, 0.3333, 0.3506], ["Si", 0.9972, 0.4946, 0.9993], ["Si", 0.1684, 0.8363, 0.9999], ["Si", 0.9966, 0.9965, 0.0017], ["Si", 0.1665, 0.3313, 0.9996], ["Si", 0.339, 0.6681, 0.9985], ["Si", 0.333, 0.1689, 0.001], ["Si", 0.5017, 0.4995, 0.9998], ["Si", 0.6644, 0.8337, 0.0011], ["Si", 0.4979, 0.0008, 0.9995], ["Si", 0.6668, 0.3343, 0.0006], ["Si", 0.8344, 0.6675, 0.0001], ["Si", 0.8344, 0.1624, 0.9999], ["C", 0.1676, 0.6655, 0.0116], ["C", 0.3338, 0.002, 0.0144], ["C", 0.1648, 0.1651, 0.0143], ["C", 0.3341, 0.4991, 0.0132], ["C", 0.499, 0.8352, 0.0143], ["C", 0.5007, 0.334, 0.0144], ["C", 0.6668, 0.6667, 0.0138], ["C", 0.8317, 0.9975, 0.0152], ["C", 0.6678, 0.1668, 0.0131], ["C", 0.8339, 0.5005, 0.0139], ["C", 0.0003, 0.8318, 0.0146], ["C", 0.0002, 0.3311, 0.0139], ["Si", 0.167, 0.6663, 0.0555], ["Si", 0.3334, 0.0003, 0.0565], ["Si", 0.1662, 0.1664, 0.0566], ["Si", 0.3334, 0.4999, 0.056], ["Si", 0.4995, 0.8337, 0.0564], ["Si", 0.5001, 0.3335, 0.0566], ["Si", 0.6666, 0.6665, 0.0563], ["Si", 0.8329, 0.9995, 0.0569], ["Si", 0.6668, 0.1664, 0.056], ["Si", 0.8335, 0.5001, 0.0563], ["Si", 0.0, 0.8328, 0.0566], ["Si", 0.0, 0.3327, 0.0562], ["C", 0.1667, 0.5, 0.0705], ["C", 0.3333, 0.8333, 0.0705], ["C", 0.1667, 1.0, 0.0705], ["C", 0.3333, 0.3333, 0.0705], ["C", 0.5, 0.6667, 0.0705], ["C", 0.5, 0.1667, 0.0705], ["C", 0.6667, 0.5, 0.0705], ["C", 0.8333, 0.8333, 0.0705], ["C", 0.6667, 1.0, 0.0705], ["C", 0.8333, 0.3333, 0.0705], ["C", 0.0, 0.6667, 0.0705], ["C", 0.0, 0.1667, 0.0705], ["Si", 0.1667, 0.5, 0.113], ["Si", 0.3333, 0.8333, 0.113], ["Si", 0.1667, 1.0, 0.113], ["Si", 0.3333, 0.3333, 0.113], ["Si", 0.5, 0.6667, 0.113], ["Si", 0.5, 0.1667, 0.113], ["Si", 0.6667, 0.5, 0.113], ["Si", 0.8333, 0.8333, 0.113], ["Si", 0.6667, 1.0, 0.113], ["Si", 0.8333, 0.3333, 0.113], ["Si", 0.0, 0.6667, 0.113], ["Si", 0.0, 0.1667, 0.113], ["C", 0.1667, 0.6667, 0.1271], ["C", 0.3333, 0.0, 0.1271], ["C", 0.1667, 0.1667, 0.1271], ["C", 0.3333, 0.5, 0.1271], ["C", 0.5, 0.8333, 0.1271], ["C", 0.5, 0.3333, 0.1271], ["C", 0.6667, 0.6667, 0.1271], ["C", 0.8333, 0.0, 0.1271], ["C", 0.6667, 0.1667, 0.1271], ["C", 0.8333, 0.5, 0.1271], ["C", 0.0, 0.8333, 0.1271], ["C", 0.0, 0.3333, 0.1271], ["Si", 0.1667, 0.6667, 0.1694], ["Si", 0.3333, 0.0, 0.1694], ["Si", 0.1667, 0.1667, 0.1694], ["Si", 0.3333, 0.5, 0.1694], ["Si", 0.5, 0.8333, 0.1694], ["Si", 0.5, 0.3333, 0.1694], ["Si", 0.6667, 0.6667, 0.1694], ["Si", 0.8333, 0.0, 0.1694], ["Si", 0.6667, 0.1667, 0.1694], ["Si", 0.8333, 0.5, 0.1694], ["Si", 0.0, 0.8333, 0.1694], ["Si", 0.0, 0.3333, 0.1694], ["C", 1.0, 0.5, 0.1834], ["C", 0.1667, 0.8333, 0.1834], ["C", 0.0, 0.0, 0.1834], ["C", 0.1667, 0.3333, 0.1834], ["C", 0.3333, 0.6667, 0.1834], ["C", 0.3333, 0.1667, 0.1834], ["C", 0.5, 0.5, 0.1834], ["C", 0.6667, 0.8333, 0.1834], ["C", 0.5, 1.0, 0.1834], ["C", 0.6667, 0.3333, 0.1834], ["C", 0.8333, 0.6667, 0.1834], ["C", 0.8333, 0.1667, 0.1834], ["Si", 1.0, 0.5, 0.2259], ["Si", 0.1667, 0.8333, 0.2259], ["Si", 0.0, 0.0, 0.2259], ["Si", 0.1667, 0.3333, 0.2259], ["Si", 0.3333, 0.6667, 0.2259], ["Si", 0.3333, 0.1667, 0.2259], ["Si", 0.5, 0.5, 0.2259], ["Si", 0.6667, 0.8333, 0.2259], ["Si", 0.5, 1.0, 0.2259], ["Si", 0.6667, 0.3333, 0.2259], ["Si", 0.8333, 0.6667, 0.2259], ["Si", 0.8333, 0.1667, 0.2259], ["C", 0.1667, 0.6667, 0.2401], ["C", 0.3333, 0.0, 0.2401], ["C", 0.1667, 0.1667, 0.2401], ["C", 0.3333, 0.5, 0.2401], ["C", 0.5, 0.8333, 0.2401], ["C", 0.5, 0.3333, 0.2401], ["C", 0.6667, 0.6667, 0.2401], ["C", 0.8333, 0.0, 0.2401], ["C", 0.6667, 0.1667, 0.2401], ["C", 0.8333, 0.5, 0.2401], ["C", 0.0, 0.8333, 0.2401], ["C", 0.0, 0.3333, 0.2401], ["H", 0.1667, 0.6667, 0.2641], ["H", 0.3333, 0.0, 0.2641], ["H", 0.1667, 0.1667, 0.2641], ["H", 0.3333, 0.5, 0.2641], ["H", 0.5, 0.8333, 0.2641], ["H", 0.5, 0.3333, 0.2641], ["H", 0.6667, 0.6667, 0.2641], ["H", 0.8333, 0.0, 0.2641], ["H", 0.6667, 0.1667, 0.2641], ["H", 0.8333, 0.5, 0.2641], ["H", 0.0, 0.8333, 0.2641], ["H", 0.0, 0.3333, 0.2641], ["O", 0.337, 0.0985, 0.9138], ["O", 0.5091, 0.4975, 0.9623], ["O", 0.6207, 0.2277, 0.9113], ["Si", 0.4395, 0.4385, 0.8111], ["Zr", 0.0216, 0.5346, 0.7491], ["Zr", 0.4041, 0.0531, 0.7157], ["O", 0.2815, 0.4106, 0.8232], ["O", 0.0153, 0.0178, 0.7414], ["Si", 0.1769, 0.6193, 0.8963], ["Si", 0.2339, 0.0084, 0.8208], ["Zr", 0.0196, 0.3247, 0.6797], ["O", 0.19, 0.0184, 0.6956], ["O", 0.5039, 0.0084, 0.869], ["O", 0.1952, 0.8446, 0.8326], ["O", 0.6454, 0.3285, 0.6522], ["O", 0.474, 0.5608, 0.7848], ["O", 0.9864, 0.8038, 0.9152], ["O", 0.3242, 0.6721, 0.6525], ["O", 0.031, 0.0903, 0.9131], ["Zr", 0.0912, 0.3516, 0.8012], ["Zr", 0.3639, 0.4928, 0.87], ["O", 0.8387, 0.6697, 0.9635], ["O", 0.9804, 0.65, 0.7021], ["Si", 0.8225, 0.4024, 0.82], ["Si", 0.8259, 0.689, 0.9273], ["Si", 0.1603, 0.1112, 0.6707], ["O", 0.8394, 0.1784, 0.6496], ["O", 0.3683, 0.6741, 0.9623], ["O", 0.8254, 0.3151, 0.8493], ["O", 0.8387, 0.1441, 0.9634], ["O", 0.8867, 0.2548, 0.9105], ["O", 0.6813, 0.2772, 0.8016], ["Zr", 0.4517, 0.99, 0.9193], ["Zr", 0.1368, 0.9818, 0.9356], ["Zr", 0.9365, 0.7629, 0.817], ["O", 0.153, 0.3298, 0.6481], ["O", 0.9699, 0.455, 0.7992], ["O", 0.0966, 0.9646, 0.7979], ["Zr", 0.1793, 0.6843, 0.6793], ["O", 0.1658, 0.3246, 0.9628], ["Si", 0.5174, 0.2062, 0.7887], ["O", 0.6603, 0.8354, 0.9643], ["O", 0.0091, 0.5448, 0.9034], ["O", 0.1618, 0.8185, 0.6509], ["O", 0.8497, 0.1694, 0.7053], ["O", 0.9877, 0.1543, 0.8224], ["O", 0.2285, 0.1114, 0.8463], ["O", 0.9859, 0.9872, 0.9648], ["O", 0.5434, 0.1595, 0.7554], ["O", 0.4823, 0.805, 0.819], ["O", 0.2201, 0.6017, 0.861], ["Zr", 0.5992, 0.7989, 0.7857], ["O", 0.0177, 0.7112, 0.7633], ["O", 0.2407, 0.5289, 0.9147], ["O", 0.2769, 0.0577, 0.748], ["O", 0.4729, 0.7271, 0.7483], ["O", 0.5004, 0.4677, 0.6535], ["O", 0.477, 0.6906, 0.8876], ["O", 0.4846, 0.0023, 0.9629], ["Zr", 0.8329, 0.4021, 0.9295], ["O", 0.1739, 0.8604, 0.9636], ["O", 0.9752, 0.468, 0.9629], ["O", 0.2107, 0.5255, 0.7687], ["O", 0.8667, 0.7975, 0.7074], ["Zr", 0.0602, 0.8563, 0.7288], ["Zr", 0.7241, 0.1424, 0.8771], ["O", 0.6735, 0.8524, 0.6525], ["O", 0.4327, 0.4354, 0.9086], ["O", 0.8016, 0.8181, 0.7941], ["Zr", 0.6822, 0.0141, 0.676], ["Zr", 0.093, 0.313, 0.9218], ["O", 0.0156, 0.0183, 0.6506], ["O", 0.2538, 0.8302, 0.7142], ["O", 0.6872, 0.5116, 0.6966], ["O", 0.7259, 0.76, 0.9195], ["Zr", 0.495, 0.6487, 0.9322], ["O", 0.1342, 0.2159, 0.6947], ["O", 0.7249, 0.9966, 0.7704], ["O", 0.8438, 0.673, 0.6525], ["O", 0.8247, 0.0361, 0.8726], ["O", 0.3513, 0.4323, 0.7332], ["O", 0.1097, 0.4959, 0.7086], ["O", 0.9484, 0.8702, 0.8518], ["O", 0.5789, 0.0224, 0.7136], ["Zr", 0.7491, 0.1741, 0.7445], ["O", 0.3329, 0.1824, 0.9641], ["O", 0.1676, 0.2379, 0.7761], ["O", 0.9421, 0.2365, 0.7672], ["O", 0.6352, 0.9801, 0.9154], ["Si", 0.5642, 0.3867, 0.6753], ["O", 0.4621, 0.3225, 0.7919], ["Zr", 0.2268, 0.211, 0.7358], ["Zr", 0.4933, 0.3125, 0.9325], ["Si", 0.3682, 0.5568, 0.7552], ["O", 0.5244, 0.4988, 0.842], ["O", 0.303, 0.1702, 0.6494], ["Zr", 0.8078, 0.9861, 0.9333], ["O", 0.8205, 0.5503, 0.8251], ["O", 0.0144, 0.4924, 0.6522], ["O", 0.521, 0.0117, 0.6524], ["O", 0.2806, 0.7961, 0.9001], ["O", 0.6616, 0.3409, 0.9635], ["O", 0.7413, 0.5215, 0.9154], ["O", 0.1612, 0.3065, 0.8785], ["Si", 0.8373, 0.6566, 0.6886], ["Zr", 0.9472, 0.0442, 0.7805], ["O", 0.3974, 0.0663, 0.8072], ["Zr", 0.3612, 0.8209, 0.8504], ["Zr", 0.0326, 0.0847, 0.8628], ["O", 0.4606, 0.2564, 0.6987], ["O", 0.8281, 0.3877, 0.7412]]}, "definitions": "The barrier for holes is the channel's valence edge less the insulator's, and that for electrons is the insulator's conduction edge less the channel's. By our own rule, the glass's valence edge passes over one filled level for every 20 anions, which in oxides usually puts it 0.2 to 0.7 eV under the highest, and with nitrogen can put it further. Its conduction edge passes over up to as many empty levels that are spread over fewer than ten atoms.", "run_times": ["r²SCAN and HSE06 on the channel's crystal (8 atoms): 8 s on 16 vCPUs (Intel Xeon).", "melt, quench and vibrations of the glass with PET-MAD, 6 runs (102 atoms): 1,764 to 1,959 s each on 4 vCPUs (AMD EPYC).", "r²SCAN relaxation of the glass in the DFT code, 6 runs (102 atoms): 129 to 312 s each on 16 vCPUs (AMD EPYC, Intel Xeon).", "levels of the glass in the DFT code, once with HSE06 and twice with dielectric-dependent PBE0, 6 runs (102 atoms): 191 to 314 s each on 16 vCPUs (AMD EPYC, Intel Xeon).", "melt and quench of the insulator on the channel with PET-MAD, 10 runs (279 atoms): 809 to 1,711 s each on 16 vCPUs (AMD EPYC, Intel Xeon).", "r²SCAN relaxation of the stack in the DFT code, 10 runs (375 atoms): 168 to 806 s each on 16 vCPUs (AMD EPYC, Intel Xeon)."]}